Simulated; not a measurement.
{"formula": "KNiIO6", "space_group": "P312", "property": "lattice thermal conductivity", "of": {"temperature_K": 300}, "method": {"name": "the phonons' Boltzmann equation with three-phonon, four-phonon and isotope scattering, and wave-like tunnelling between branches, on forces from r²SCAN", "program": "The DFT code, phono3py 4.13 and FourPhonon 1.3, with our own scripts for the force constants", "known_error": "In our test of r²SCAN near 300 K on 44 crystals that are bonded in three dimensions, it lay typically 13% above single crystals' measured values and 50% above polycrystals', and one in ten was off by a factor of 2."}, "notes": ["The crystal is taken as perfectly ordered, and any mixing of its elements on one kind of site, as in a solid solution, would usually lower the conductivity, and greatly if their masses differ widely.", "The conductivity is a mean over directions, for the perfect lattice as it is at 0 K, whether or not that survives to this temperature.", "The force constants were fitted to the forces in 158 randomly displaced supercells, with Born charges found by perturbation theory with r²SCAN.", "The strongest bonds set the cubic forces' share, which says little of a loosely held atom.", "The carriers' medians are weighted by the heat that each mode carries, and that of the free path needn't be the product of the other two. These medians follow whichever modes still carry the heat, so more scattering can raise them.", "The carriers' speed along a direction is only its part that way, and the figures that name no direction are of the mean.", "Branches are counted from the lowest at each wavevector.", "The phonons' mesh has 1,089 wavevectors, and a listed mode's share of the heat is that of all its equivalent wavevectors together. The modes nearest Γ also stand for the longer waves that the mesh misses, so their shares, and those of the lowest frequencies, depend on the mesh.", "Tunnelling between branches is in the conductivity, and is left out of the shares of the heat and of the medians.", "The grains' walls are taken to scatter every phonon. The values by axis within one grain include tunnelling.", "Wavevectors q are in the reciprocal axes of the conventional cell.", "The values leave out spin–orbit coupling.", "The remaining notes are on the crystal's structure and ground state.", "The gap in r²SCAN is typically 20 to 30% too narrow, by our tests."], "values": {"conductivity_W_per_m_K": 9.1, "conductivity_by_axis_W_per_m_K": {"a": 13, "b": 13, "c": 1.6}, "isotopically_pure_conductivity_W_per_m_K": 9.2, "conductivity_in_100_nm_grains_W_per_m_K": 6.5, "conductivity_by_axis_within_one_100_nm_grain_W_per_m_K": {"a": 9.2, "b": 9.2, "c": 1.1}, "frequency_below_which_heat_is_carried_in_100_nm_grains_cm-1": {"50%": 95, "90%": 319}, "percent_of_heat_by_the_lowest_three_branches_in_100_nm_grains": 56, "lattice_thermal_diffusivity_mm2_per_s": 4.4, "isochoric_heat_capacity_MJ_per_m3_K": 2.08, "heat_carriers": {"median_free_path_nm": 26, "median_speed_km_per_s": 3.0, "median_lifetime_ps": 8.7, "percent_of_heat_capacity_that_carries_half_the_heat": 3.2}, "heat_carriers_along_the_best_direction": {"median_speed_km_per_s": 2.6, "median_lifetime_ps": 8.6, "percent_of_heat_capacity_that_carries_half_the_heat": 2.0}, "heat_carriers_along_the_worst_direction": {"median_speed_km_per_s": 1.7, "median_lifetime_ps": 13, "percent_of_heat_capacity_that_carries_half_the_heat": 0.37}, "frequency_below_which_heat_is_carried_cm-1": {"50%": 86, "90%": 255}, "percent_of_heat_by_frequency_cm-1": {"0 to 50": 21, "50 to 100": 41, "100 to 150": 12, "150 to 200": 9, "200 to 250": 6, "250 to 300": 2, "300 to 350": 6, "over 350": 3}, "percent_of_heat_by_branch": {"1": 16, "2": 24, "3": 26, "4": 3, "5": 6, "6": 3, "7 to 27": 22}, "modes_that_carry_the_most_heat": [{"branch": 3, "at": "q = (1/11, 0, 0)", "equivalent_wavevectors": 6, "frequency_cm-1": 48, "speed_km_per_s": 6.6, "lifetime_ps": 43, "percent_of_heat": 6.9}, {"branch": 2, "at": "q = (1/11, 0, 0)", "equivalent_wavevectors": 6, "frequency_cm-1": 26, "speed_km_per_s": 3.6, "lifetime_ps": 72, "percent_of_heat": 3.4}, {"branch": 3, "at": "q = (1/11, 0, 1/9)", "equivalent_wavevectors": 12, "frequency_cm-1": 50, "speed_km_per_s": 6.3, "lifetime_ps": 13, "percent_of_heat": 3.1}, {"branch": 2, "at": "q = (1/11, 0, 1/9)", "equivalent_wavevectors": 12, "frequency_cm-1": 29, "speed_km_per_s": 3.4, "lifetime_ps": 32, "percent_of_heat": 2.2}, {"branch": 2, "at": "q = (1/11, 1/11, 1/9)", "equivalent_wavevectors": 6, "frequency_cm-1": 45, "speed_km_per_s": 3.4, "lifetime_ps": 56, "percent_of_heat": 1.6}, {"branch": 3, "at": "q = (1/11, 1/11, 0)", "equivalent_wavevectors": 6, "frequency_cm-1": 79, "speed_km_per_s": 5.8, "lifetime_ps": 18, "percent_of_heat": 1.6}, {"branch": 3, "at": "q = (2/11, −1/11, 1/9)", "equivalent_wavevectors": 6, "frequency_cm-1": 77, "speed_km_per_s": 5.4, "lifetime_ps": 20, "percent_of_heat": 1.4}, {"branch": 3, "at": "q = (1/11, 1/11, 1/9)", "equivalent_wavevectors": 6, "frequency_cm-1": 83, "speed_km_per_s": 6.0, "lifetime_ps": 13, "percent_of_heat": 1.1}], "heat_capacity_weighted_anharmonic_linewidth_percent_of_frequency": 0.97, "cubic_forces_at_classical_thermal_displacements_percent_of_harmonic": 13, "four_phonon_percent_of_heat_carrying_phonons_scattering": 10, "tunnelling_percent_of_conductivity": 2}, "structure": {"cell": {"a": 4.954, "c": 6.076}, "sites": [["K", "1a", 0, 0, 0], ["Ni", "1d", "1/3", "2/3", 0.5], ["I", "1f", "2/3", "1/3", 0.5], ["O", "6l", 0.0028, 0.3769, 0.6733]], "relaxed_in": "r²SCAN", "starting_structure": "a calculated one from the Materials Project"}, "ground_state": {"method": "r²SCAN", "program": "dft", "energy_above_hull_meV_per_atom": 0, "magnetic_order": "none"}, "notes_on_the_results": {"notes": ["The conductivity would be 13% higher without four-phonon scattering, and 2% lower in the relaxation-time approximation.", "Our own correction for the longest sound waves, which phono3py's mesh samples poorly, gives 8% of the conductivity.", "By the fitted force constants, the lowest optical mode at Γ is 107 cm⁻¹, moving the atoms mostly perpendicular to c, with 88% of its kinetic energy on K; and the lowest mode of the waves that double the cell, at A, is 38 cm⁻¹, moving the atoms mostly perpendicular to c, with 45% of its kinetic energy on I, 34% on O and 21% on Ni. Under 40 cm⁻¹ the fit can be off by tens of cm⁻¹, and can hide a weak instability. A mode can be low because its atoms are heavy, so these shares needn't show which atom is held most loosely.", "A separate calculation of its harmonic spectrum, by frozen waves, found no imaginary mode at its own wavevectors."]}, "run_times": {"this_property": ["Drawing of randomly displaced supercells: 2 s on 4 vCPUs (AMD EPYC).", "r²SCAN single point, 106 runs: from 7 s (45 atoms, 12 k-points) to 20 s (45 atoms, 3×3×3 k-mesh) on 16 vCPUs (AMD EPYC), summing to 20 min.", "r²SCAN single point, 56 runs: from 14 s (27 atoms, 12 k-points) to 26 s (27 atoms, 3×3×3 k-mesh) on 4 vCPUs (AMD EPYC), summing to 19 min.", "r²SCAN DFPT permittivity and Born charges with their ground state (9 atoms, 150 k-points, further k-points of its own for the field's response): 10 s on 16 vCPUs (AMD EPYC).", "phono3py and FourPhonon, phonon Boltzmann transport with three-phonon scattering and randomly sampled four-phonon processes, after a fit of force constants to given forces (9 atoms, 1,089 three-phonon q-points): 5.0 min on 16 vCPUs (AMD EPYC).", "Together these used 8.0 vCPU-hours."]}}